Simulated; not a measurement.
{"formula": "ScCr2C2", "space_group": "Fddd", "property": "orbital make-up of the electronic states", "method": {"name": "r²SCAN, with Löwdin's projections of the states", "program": "our DFT code", "known_error": "In our tests on 61 crystals, our DFT code and VASP agreed within 0.05 eV on a centre and 1 point on a share nine times in ten, but another choice of orbitals often changes a share by 10 to 60% of itself, and typically moves a centre by 0.1 eV, or by 0.3 for an early metal's d and 0.7 for a metal's p."}, "notes": ["Our DFT code projects the states on free atoms' orbitals, made orthogonal by Löwdin's method, and our own script averages over energy, so counts and shares are approximate.", "A shell's centre is the mean energy of the middle 80% of its filled states, over all its element's atoms, and its marks are the means around their 10% and 90% points. Its count includes its share of the bonds, so a formally empty shell has one too.", "Energies are from the Fermi level, and states are counted down to −17 eV. A shell may have gaps between its marks, so its centre is a mean and needn't be a level. Weight in a distant band can pull a mark far out, and the centre too.", "Densities of states are of both spins, and are converged to about 5%, except beside narrow peaks and in dips. Those at the Fermi level are averaged over about 0.1 eV, so beside a steep edge they take in its tail.", "The rest of the states lies in shells that aren't named, such as most elements' outer s, or in no orbital, as between the atoms. Most metals' empty p shells aren't projected on, so their neighbours' counts and shares take in part of that weight.", "The d shell of Sc is wide enough to take in part of the neighbours' states, so its weight in the filled states and at the Fermi level can be too high.", "The remaining notes are on the crystal's structure and ground state.", "r²SCAN puts the magnetic metals Cr, Fe and Co too low in energy beside many of their compounds, so one that has been made can seem unstable, most of all where that element is among its competing phases.", "r²SCAN can give a metal moments that are too large, or that the real one lacks, and can choose the wrong order."], "values": {"filled_shells": {"Sc 3d": {"electrons_per_atom": 1.8, "centre_eV": -2.77, "lower_mark_eV": null, "upper_mark_eV": -0.5}, "Cr 3d": {"electrons_per_atom": 5.1, "centre_eV": -2.85, "lower_mark_eV": -6.7, "upper_mark_eV": -0.6}, "C 2p": {"electrons_per_atom": 3.3, "centre_eV": -4.29, "lower_mark_eV": -5.8, "upper_mark_eV": -2.7}}, "states_at_the_fermi_level_per_eV_per_atom": 0.4, "mean_states_per_eV_per_atom_in_ranges_from_the_fermi_level": {"−1.5 to 0 eV": 0.52, "−0.3 to 0 eV": 0.41, "0 to 0.3 eV": 0.59, "0 to 1.5 eV": 0.71}, "shares_at_the_fermi_level_percent": {"Cr 3d": 73, "Sc 3d": 17, "C 2p": 5, "the rest": 5}, "states_at_the_fermi_level_per_eV_per_atom_of_its_element": {"Sc 3d": 0.34, "Cr 3d": 0.74, "C 2p": 0.052}}, "structure": {"origin_choice": 2, "cell": {"a": 6.469, "b": 8.177, "c": 8.419}, "sites": [["Sc", "8a", 0.125, 0.125, 0.125], ["Cr", "16g", 0.125, 0.125, 0.49], ["C", "16f", 0.125, 0.4106, 0.125]], "relaxed_in": "r²SCAN", "starting_structure": "a calculated one from the Alexandria database"}, "ground_state": {"method": "r²SCAN", "program": "our DFT code", "energy_above_hull_meV_per_atom": 73, "magnetic_order": "antiferromagnetic"}, "notes_on_the_results": {"notes": ["Part of Sc 3d lies far down, among the s bands, which pull its lower mark down to −8.3 eV, so that isn't given as a value.", "Within 1.5 eV of the Fermi level the density of states, per eV and atom and averaged over about 0.1 eV, is highest (1.00) at +1.45 eV. Within 1.5 eV of the Fermi level it is lowest (0.38) at −0.05 eV."]}, "run_times": {"this_property": ["Our DFT code, r²SCAN single point with density of states (10 atoms, 9×9×9 k-mesh, 16×16×16 k-mesh for the density of states, spin-polarised): 2.1 min on 16 vCPUs (AMD EPYC)."]}}